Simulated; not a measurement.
{"material": "amorphous Si₂₃As₁₀Te₆₇", "family": "selector and phase-change alloys", "design": {"base": "Te", "second": "Si", "second_percent": 23, "third": "As", "third_percent": 10, "fourth": null, "fourth_percent": 0}, "nominal_atomic_percent": {"As": 10.0, "Si": 23.0, "Te": 67.0}, "method": "One cell of this glass, which learned potentials quenched from the melt and DFT then relaxed. One cell's values scatter about the glass's. The melts were cooled under a load, which was chosen to bring six trial glasses near their measured densities. So fast a quench leaves more disorder than a real glass has, and the composition may really crystallise or unmix. VASP then calculated the cells in r²SCAN+rVV10 at one k-point, without spin. A cell counts as relaxed if no force is over 0.15 eV/Å. A learned potential proposes how the ions follow a strain or a field, and directions in which it slides are pinned. That can leave one cell's modulus a fifth too high. The moduli are Voigt's averages, an upper bound. Neighbours are counted within 0.4 Å of the sum of their covalent radii but not across four-membered rings, and their means are over the atoms. The mean bond length averages each kind of bond's median. The formation energy is from the elements' crystals and molecules, whose runs had their own cutoff and k-meshes, with no correction. The electrons' responses are plain r²SCAN's. The spectrum is of independent electrons on a finer mesh, with the empty bands raised by HSE06's shift. Tauc's line is fitted where α is 100,000 to 400,000 per cm. The index is at 1550 nm, from that spectrum alone. The index leaves out the defects' absorption, below the Tauc gap or under 0.25 eV in r²SCAN. A nearly gapless cell's index can be a fifth from the others'.", "check_against_measurements": {"summary": "Against measurements on chalcogenide films and glasses, this method's mean error, and its root-mean-square error in a change, were: density 3% low and 4% (32 cases, and 1 with no value); Young's modulus 14% low and 20% (32 cases); index 7% high and 11% (18 cases); dielectric constant κ 4% high and 24% (8 cases, and 2 with no value); Tauc gap 22% low and 29% (27 cases). Over amorphous materials of all sorts, they were 1% high and 2% for 50 bond lengths, and 1% high and 13% for 53 coordination numbers. Between like materials the Tauc gap did no better than predicting no change. There were too few cases to judge dielectric constant κ. No formation energy or thermal conductivity was compared.", "properties": {"density": {"bar": "met", "least_change_taken_as_resolved": "10%"}, "Young's modulus": {"bar": "missed, with an error in a change of 20%, against a bar of 13% and 44% for predicting no change", "least_change_taken_as_resolved": "22%"}, "refractive index": {"bar": "missed, with an error in a change of 11%, against a bar of 3.5% and 22% for predicting no change", "least_change_taken_as_resolved": "13%"}, "mean bond length": {"bar": "missed, with an error in a change of 2.7% among films, against a bar of 2% and 22% for predicting no change", "least_change_taken_as_resolved": "4%"}, "mean coordination number": {"bar": "missed, with an error in a change of 13% (15% among films), against a bar of 10% and 69% for predicting no change", "least_change_taken_as_resolved": "17%"}}, "failed": {"Tauc gap, between like materials": "an error in a change of 29%, against a bar of 9% and 24% for predicting no change"}}, "atoms_in_the_cell": {"As": 10, "Si": 23, "Te": 67}, "density_g_per_cm3": 4.793, "youngs_modulus_gpa": 18.056, "mean_coordination": 2.62, "mean_bond_length_angstrom": 2.587, "formation_energy_ev_per_atom": 0.048, "bulk_modulus_gpa": 13.438, "shear_modulus_gpa": 7.075, "failures": [], "structure_from_the_learned_potential": {"cubic_cell_side_angstrom": 14.959, "positions_angstrom": {"As": [[0.457, 12.94, 9.3], [5.074, 0.762, 0.4], [7.858, 5.875, 2.035], [7.846, 8.944, 14.795], [6.351, 7.057, 3.705], [13.178, 7.479, 12.544], [12.002, 13.428, 11.384], [0.903, 8.734, 3.176], [0.583, 5.2, 10.603], [0.333, 12.92, 6.781]], "Si": [[11.129, 2.846, 2.915], [11.85, 8.318, 10.65], [14.52, 9.662, 4.936], [13.72, 12.659, 12.8], [14.952, 10.652, 9.958], [4.292, 9.963, 1.486], [7.549, 9.133, 3.714], [7.893, 2.401, 0.576], [1.979, 0.529, 2.266], [6.264, 10.026, 13.348], [9.215, 7.937, 13.086], [6.4, 11.76, 10.778], [1.794, 1.191, 6.214], [4.445, 4.061, 7.388], [13.247, 14.029, 9.447], [12.131, 0.491, 12.631], [7.483, 10.35, 5.744], [6.306, 2.602, 7.572], [12.752, 12.653, 14.898], [6.576, 7.018, 0.37], [9.471, 2.175, 5.61], [11.202, 9.571, 4.954], [5.578, 7.441, 7.124]], "Te": [[10.44, 6.665, 9.349], [0.782, 14.171, 12.928], [10.073, 9.807, 11.631], [13.33, 4.933, 12.054], [7.532, 0.011, 1.206], [6.311, 3.759, 2.014], [12.922, 7.801, 5.575], [8.215, 5.983, 11.834], [5.56, 0.492, 8.806], [9.912, 8.474, 3.079], [10.625, 2.215, 11.619], [4.304, 7.434, 1.484], [4.867, 14.486, 12.84], [7.678, 14.088, 7.27], [11.612, 13.806, 7.606], [9.715, 10.24, 6.886], [14.073, 9.052, 1.297], [1.779, 8.894, 9.389], [12.684, 10.114, 9.043], [7.663, 6.574, 6.013], [3.884, 13.903, 1.917], [14.493, 6.593, 8.522], [5.688, 9.943, 7.496], [7.447, 12.227, 13.087], [6.964, 1.774, 5.258], [1.961, 1.87, 0.089], [2.306, 2.875, 8.086], [12.355, 4.887, 8.333], [3.884, 10.565, 14.045], [6.724, 12.657, 4.98], [6.145, 9.233, 10.971], [13.742, 5.791, 2.613], [11.263, 7.099, 14.326], [5.747, 6.008, 13.215], [2.552, 4.427, 0.981], [14.252, 0.845, 6.456], [14.802, 12.127, 1.367], [11.704, 14.943, 0.113], [3.444, 1.207, 10.974], [6.551, 10.995, 2.171], [1.357, 10.331, 6.616], [12.77, 11.461, 4.363], [10.962, 10.943, 0.363], [0.446, 6.102, 0.388], [4.001, 4.908, 5.026], [3.556, 7.537, 5.646], [14.907, 10.478, 12.487], [8.438, 12.46, 9.421], [2.772, 13.838, 6.354], [6.952, 2.726, 13.201], [2.626, 10.754, 3.19], [3.175, 3.733, 11.9], [8.304, 0.687, 11.946], [10.081, 1.754, 8.045], [10.642, 0.614, 4.009], [2.34, 2.325, 4.012], [14.423, 1.603, 12.373], [10.196, 4.416, 4.682], [13.639, 2.992, 2.689], [4.145, 12.641, 10.354], [10.1, 12.426, 2.462], [4.86, 5.94, 9.055], [10.246, 3.321, 0.567], [14.211, 1.445, 9.35], [8.209, 3.859, 8.635], [1.821, 7.216, 11.768], [14.759, 14.487, 2.946]]}}, "structure_relaxed_by_dft": {"cubic_cell_side_angstrom": 15.103, "positions_angstrom": {"As": [[0.301, 12.974, 9.264], [5.283, 0.701, 1.047], [7.671, 6.06, 1.964], [7.636, 8.987, 14.758], [6.107, 7.11, 3.645], [12.957, 7.914, 12.716], [12.292, 13.973, 11.469], [0.641, 8.872, 2.895], [0.693, 5.556, 11.039], [0.251, 12.769, 6.782]], "Si": [[11.391, 3.18, 3.32], [11.701, 8.353, 10.697], [14.435, 9.57, 4.781], [14.196, 13.297, 12.686], [14.897, 10.775, 10.045], [4.112, 9.909, 1.437], [7.376, 9.157, 3.717], [8.184, 2.434, 1.02], [2.136, 0.362, 2.697], [6.143, 10.235, 13.392], [8.943, 7.981, 13.002], [6.412, 12.073, 10.875], [2.122, 0.831, 6.39], [4.33, 4.0, 7.26], [13.37, 14.298, 9.352], [12.54, 0.935, 12.652], [7.426, 10.347, 5.766], [6.343, 2.69, 7.238], [13.473, 13.379, 14.875], [6.32, 7.074, 0.213], [9.737, 2.198, 5.849], [11.1, 9.511, 4.886], [5.203, 7.379, 7.027]], "Te": [[10.602, 6.55, 9.315], [1.161, 14.816, 12.576], [9.832, 9.82, 11.503], [13.491, 5.396, 12.322], [7.835, 0.018, 1.648], [6.331, 3.828, 2.097], [12.824, 7.691, 5.368], [7.891, 6.05, 11.735], [5.395, 0.519, 8.22], [9.741, 8.792, 2.886], [10.988, 2.752, 11.893], [3.971, 7.401, 1.206], [4.468, 14.18, 14.283], [7.874, 14.267, 7.199], [11.613, 14.023, 7.622], [9.669, 10.093, 6.887], [14.052, 9.408, 1.03], [1.775, 9.176, 9.648], [12.697, 10.058, 9.077], [7.221, 6.31, 5.933], [4.067, 13.794, 2.345], [14.896, 6.298, 8.626], [5.529, 9.88, 7.394], [7.57, 12.325, 13.119], [7.347, 1.691, 5.126], [1.899, 1.661, 0.554], [2.868, 2.201, 8.47], [12.69, 4.718, 8.663], [3.747, 10.64, 14.151], [6.755, 12.696, 5.063], [5.851, 9.58, 10.971], [13.787, 6.071, 2.073], [10.975, 7.197, 14.313], [5.513, 6.013, 13.203], [2.546, 4.229, 1.34], [14.766, 1.099, 6.076], [0.498, 12.94, 1.015], [12.371, 0.507, 0.049], [5.185, 0.539, 11.918], [6.329, 10.937, 2.159], [1.043, 10.234, 6.566], [12.729, 11.427, 4.317], [11.772, 11.438, 0.163], [0.335, 5.257, 15.064], [3.121, 4.752, 5.12], [3.149, 7.515, 5.604], [14.937, 10.918, 12.575], [8.411, 12.656, 9.442], [2.772, 13.498, 6.553], [7.324, 2.718, 13.768], [2.525, 10.721, 3.205], [3.644, 2.738, 11.951], [8.876, 0.997, 12.27], [10.083, 1.594, 8.281], [11.138, 0.833, 4.247], [3.458, 1.717, 4.418], [14.797, 1.969, 11.987], [10.287, 4.554, 5.155], [13.856, 3.571, 3.294], [4.104, 13.107, 10.826], [10.668, 12.766, 2.188], [4.582, 5.847, 8.987], [10.428, 3.579, 0.995], [14.47, 1.515, 9.034], [8.124, 3.801, 8.605], [1.721, 7.786, 12.039], [15.085, 14.352, 3.435]]}}, "run_times": ["melt and quench on a learned NEP in LAMMPS, and an anneal on PET-MAD-S 1.6, 6 runs (100 atoms): 1,146 to 1,201 s each on 4 vCPUs (AMD EPYC).", "r²SCAN+rVV10 relaxation in VASP, 6 runs (100 atoms): 626 to 2,996 s each on 16 vCPUs (AMD EPYC, Intel Xeon).", "r²SCAN response to a field in VASP (100 atoms): 3,762 s on 16 vCPUs (AMD EPYC).", "r²SCAN+rVV10 force constants in VASP (100 atoms): 746 s on 16 vCPUs (AMD EPYC).", "r²SCAN+rVV10 elastic constants in VASP, 6 runs (100 atoms): 832 to 1,535 s each on 16 vCPUs (AMD EPYC, Intel Xeon).", "HSE06 levels in VASP, 4 runs (100 atoms): 236 to 1,531 s each on 16 vCPUs (AMD EPYC).", "r²SCAN optical spectrum in VASP, 4 runs (100 atoms): 594 to 1,474 s each on 16 vCPUs (AMD EPYC).", "r²SCAN response to a field in VASP, with no result, 3 runs: 86 to 199 s each on 16 vCPUs (AMD EPYC, Intel Xeon)."]}